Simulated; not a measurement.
{"material": "amorphous Fe₅₇B₂₀P₁₃Co₁₀", "nominal_atomic_percent": {"B": 20.0, "Co": 10.0, "Fe": 57.0, "P": 13.0}, "how_its_cells_were_made": "The learned potential PET-OMat-S 1.0 cooled 4 melts of about 100 atoms (starting temperature 2500 to 2700 K) at 68 to 74 K/ps, with its pressure corrected to DFT's, to 45% of their starting temperature, and then to 300 K in a few ps. VASP, in r²SCAN at one k-point, with collinear spin from a ferromagnetic start, then relaxed each glass's atoms and volume at 0 K. So fast a quench leaves more disorder than a real glass has, and the composition may really crystallise or unmix.", "cell": "Number 1 of 4. One cell's values scatter about the glass's.", "atoms_in_the_cell": {"B": 19, "Co": 10, "Fe": 56, "P": 13}, "structure": {"method": "A learned potential's quench, relaxed in r²SCAN by VASP.", "cubic_cell_side_angstrom": 10.073, "positions_angstrom": {"B": [[9.98, 7.45, 4.44], [2.62, 5.52, 4.07], [7.98, 8.03, 7.5], [0.72, 2.85, 0.2], [5.16, 6.72, 8.18], [0.96, 2.97, 7.35], [4.34, 5.35, 4.3], [5.47, 2.74, 7.69], [2.63, 8.0, 5.61], [4.32, 8.54, 5.24], [1.57, 8.07, 4.13], [6.04, 5.9, 6.93], [7.57, 6.62, 6.52], [9.81, 2.91, 4.47], [0.43, 2.93, 1.94], [5.51, 2.46, 4.89], [4.34, 3.57, 1.45], [3.52, 6.34, 8.63], [5.92, 0.7, 0.02]], "Co": [[8.96, 1.81, 2.95], [1.38, 6.31, 5.39], [2.33, 6.88, 0.18], [8.79, 5.8, 0.68], [6.68, 2.05, 6.38], [2.1, 2.66, 8.89], [8.27, 7.4, 2.78], [0.76, 8.64, 5.94], [1.54, 2.35, 5.48], [1.56, 9.32, 9.41]], "Fe": [[3.95, 6.48, 6.33], [10.07, 9.29, 3.49], [6.22, 6.19, 4.9], [1.48, 3.96, 3.52], [0.98, 6.47, 2.83], [9.12, 2.26, 6.65], [3.37, 9.36, 6.93], [0.12, 4.32, 5.98], [3.77, 1.89, 6.59], [1.03, 4.8, 0.9], [3.47, 5.22, 2.23], [5.22, 4.13, 5.96], [7.7, 3.37, 4.63], [1.15, 1.52, 3.35], [2.0, 8.86, 2.13], [5.15, 1.74, 1.69], [5.61, 6.69, 2.51], [3.53, 7.34, 3.8], [6.13, 4.39, 0.91], [2.82, 4.29, 5.7], [7.73, 4.47, 6.92], [7.83, 0.86, 0.87], [8.81, 3.17, 0.75], [5.35, 0.55, 8.11], [2.48, 2.81, 1.43], [8.2, 0.55, 5.01], [3.43, 4.62, 9.94], [1.39, 0.79, 7.28], [6.16, 9.21, 1.52], [9.34, 4.45, 2.9], [1.84, 5.17, 7.9], [7.13, 9.18, 9.15], [5.05, 6.49, 0.16], [6.41, 1.21, 3.59], [4.1, 8.38, 8.94], [1.86, 7.53, 7.74], [4.57, 2.43, 9.57], [4.44, 9.57, 3.18], [9.27, 9.66, 7.46], [8.84, 5.85, 4.86], [9.8, 1.62, 8.92], [3.71, 2.29, 3.93], [5.18, 0.33, 5.46], [5.61, 4.6, 8.53], [5.52, 3.92, 3.31], [2.57, 10.0, 4.66], [8.33, 8.22, 5.41], [9.6, 6.62, 7.19], [5.85, 8.14, 6.81], [3.98, 10.03, 0.54], [9.85, 4.12, 8.66], [0.54, 0.89, 1.11], [7.15, 6.58, 8.63], [6.28, 8.6, 4.22], [7.19, 2.22, 8.9], [0.05, 7.93, 1.09]], "P": [[0.35, 6.39, 9.3], [3.92, 7.91, 1.49], [7.73, 4.49, 9.28], [7.16, 2.74, 2.14], [3.67, 3.85, 7.78], [7.24, 7.37, 0.66], [3.11, 0.69, 8.72], [0.25, 0.57, 5.34], [2.93, 0.84, 2.27], [7.15, 10.01, 6.88], [7.97, 9.64, 2.93], [9.34, 9.61, 9.7], [7.34, 5.35, 3.08]]}}, "density": {"method": "The volume that VASP's r²SCAN gave after the learned potential's quench.", "known_error": "Against 31 measured amorphous metals it was 3% high on average, and its root-mean-square error in a change was 9%.", "g_per_cm3": 7.03}}